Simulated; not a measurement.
{"formula": "ZnIn2Se2S2", "space_group": "P1", "property": "point defect", "of": {"defect": "N on Se's site", "site": ["Se", "1a", 0.1322, 0.6447, 0.7328]}, "method": {"name": "r²SCAN+rVV10 supercell at one k-point, searched from several starting structures in PBEsol, corrected for its size, and set against HSE06's band edges", "program": "VASP 6.6.1, with our DFT code for the band edges and the permittivity, and pydefect 0.10.1 for the correction", "known_error": "Twenty-four acceptors' levels were 0.26 eV from measured ones on average, and mostly too deep; formation energies were 0.5 eV off for Schottky and Frenkel pairs, nearly all in halides, and a like calculation of neutral oxygen vacancies was 0.8 eV off."}, "notes": ["N₂ is taken as no richer than at 1000 K and 1 bar, and all else is at 0 K.", "Only the nearest neighbours are listed, so longer bonds may be left out.", "The remaining notes are on the crystal's structure and ground state.", "The gap in r²SCAN+rVV10 is typically 20 to 30% too narrow, by our tests."], "caution": "Some of these results are doubtful; see the notes after them.", "values": {"host_band_gap_eV": 2.18, "stable_charges": [0, -1], "transition_levels": [{"charges": "0/-1", "above_valence_band_eV": 1.03, "below_conduction_band_eV": 1.15}], "formation_energy_with_fermi_level_at_valence_band_top_eV": {"0": 3.12, "-1": 4.14}, "formation_energy_with_fermi_level_in_mid_gap_eV": 3.05, "growth_for_these_energies": {"favours_the_defect": "most", "chemical_potentials_from_elements_at_0_K_eV": {"N": -1.03, "Se": -0.77}, "in_equilibrium_with": ["the phases into which the crystal would decompose, in its place", "N₂ gas at 1000 K and 1 bar", "solid ZnIn₂S₄ from the Materials Project", "solid ZnIn₂Se₄ from the Materials Project", "solid InSe from the Materials Project", "solid ZnS from the Materials Project"]}, "unpaired_electrons": {"0": 1, "-1": 0}, "capture_of_a_carrier": {"charge_before": 0, "captures": "electron", "zero_phonon_line_eV": 1.15, "relaxation_energy_eV": 0.5, "mean_phonon_energy_meV": 27, "huang_rhys_factor": 18.5, "classical_barrier_to_nonradiative_capture_eV": 0.21, "emission_peak_if_radiative_eV": 0.65, "emission_width_at_300_K_eV": 0.4}}, "structure": {"cell": {"a": 5.554, "b": 5.603, "c": 6.878, "alpha": 113.34, "beta": 113.83, "gamma": 89.97}, "sites": [["Zn", "1a", 0, 0, 0], ["In", "1a", 0.5019, 0.4864, 0.0034], ["In", "1a", 0.7421, 0.2404, 0.5018], ["Se", "1a", 0.1322, 0.6447, 0.7328], ["Se", "1a", 0.9236, 0.8591, 0.2698], ["S", "1a", 0.3499, 0.3689, 0.2528], ["S", "1a", 0.6189, 0.0925, 0.7507]], "relaxed_in": "r²SCAN+rVV10", "starting_structure": "a calculated one from the Open Quantum Materials Database"}, "ground_state": {"method": "r²SCAN+rVV10", "program": "our DFT code", "energy_above_hull_meV_per_atom": 18, "magnetic_order": "none"}, "notes_on_the_results": {"notes": ["Charges from +1 to −1 were calculated, in a supercell of 49 atoms whose images lie 10.5 Å apart. There, at one mean-value k-point, away from Γ, VASP relaxed ten defect structures with PBEsol, and then, with r²SCAN+rVV10, the best at each charge that the defect held. A relaxation stops, often at its first step in the second functional, once it is predicted to gain under 4 meV more in the first or 8 meV in the second, and that gain is counted. One that runs out of steps may have up to 50 meV left. The size correction (after Kumagai and Oba) uses a static permittivity of 9.3 to 10.2 by axis. Of two sites it is on the one that is lowest at a charge of −1, by 0.02 eV in PBEsol. Its other charges were started only there, and on another site its levels may differ.", "Aligned by the mean electrostatic potential, HSE06's valence-band top lies 0.31 eV below r²SCAN+rVV10's, and its conduction-band bottom 0.20 eV above r²SCAN+rVV10's, whose gap is 1.67 eV with the supercell's settings. Unless it is said below, a deep level stays put while those edges move, so its depth changes by that edge's shift.", "At a charge of −1, it has 1 Zn at 1.92 Å and 2 In at 2.08 Å, where Se had 1 Zn at 2.46 Å and 2 In at 2.59 Å, and lies 0.4 Å off the site. At a charge of 0, with one unpaired electron and 83% of the atoms' spin on one N, it has 1 Zn at 1.97 Å and 2 In at 2.17 Å, where Se had 1 Zn at 2.46 Å and 2 In at 2.59 Å, and lies 0.7 Å off the site.", "These energies put the crystal 18 meV per atom above its competing phases of other formulas, which is within the functional's error, so it is taken as level with them, which narrows the chemical potentials' range or fixes them.", "At a charge of 0 the defect can capture an electron from the conduction-band bottom, which frees 1.15 eV. The atoms then move, by 3.1 amu^½ Å in mass-weighted distance, and give 0.50 eV to phonons, so the emission peaks at 0.65 eV. Of that relaxation, 0.11 eV is the correction for the cell's size, mostly for the ions' polarisation beyond it. The motion and its forces are only those within the cell. By the forces that set off that motion, the phonons' mean energy is 27 meV, and so the Huang–Rhys factor is 19. That makes the band 0.27 eV wide at half its height in the cold, and 0.40 eV at 300 K. The two states' parabolas cross 0.21 eV up, which is the classical barrier to capture without light. Any error in HSE06's gap passes into these energies. Stiff modes rule the phonons' mean energy, so the Huang–Rhys factor is a lower bound. In our tests in GaN, this method's emission peaks were 0.15 to 0.9 eV too low.", "With the Fermi level at the valence-band top, the formation energy is 4.30 eV at a charge of +1. By these runs that charge is never stable, and in a larger cell the defect may not keep it."]}, "run_times": {"this_property": ["Our DFT code, r²SCAN single point (7 atoms, 4×4×4 k-mesh): 13 s on 4 vCPUs (AMD EPYC).", "Our DFT code, r²SCAN single point (7 atoms, 294 k-points): 16 s on 16 vCPUs (AMD EPYC).", "Our DFT code, r²SCAN single point with band energies (7 atoms, 4×4×4 k-mesh, bands at 202 k-points): 14 s on 16 vCPUs (AMD EPYC).", "Our DFT code, r²SCAN single point with band energies (7 atoms, 4×4×4 k-mesh, bands at 7 k-points): 12 s on 4 vCPUs (AMD EPYC).", "Our DFT code, HSE06 single point (7 atoms, 4×4×4 k-mesh): 50 s on 16 vCPUs (AMD EPYC).", "Our DFT code, r²SCAN single point with band energies (7 atoms, 150 k-points, bands at 4 k-points): 27 s on 4 vCPUs (Intel Xeon).", "Our DFT code, r²SCAN DFPT Γ-point phonons, permittivity and Born charges with their ground state (7 atoms, 96 k-points, 294-point k-mesh for the density and further k-points of its own for the field's response): 85 s on 16 vCPUs (AMD EPYC).", "pydefect, finite-size charge corrections, 11 runs: 2 to 3 s each on 4 vCPUs, summing to 25 s.", "Its runs, timed or not, include those on the perfect crystal, and any on an element, but not those behind its hull of competing phases."]}}